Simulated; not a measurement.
{"series": "About 7.5 foreign atoms per nm² between two crystals of Al-terminated CuAl2(110)", "what_changes": "their element", "about": "These values are gathered from the members' own records, and the series may have further members that aren't given here. A pair of members is compared in the methods that have both. The methods disagree on it if two put it in opposite orders, each by more than any stated margin, and it's otherwise too close to tell if one is within that margin. Signs are counted likewise. A percentage is null where the mean size is within the margin. Agreement between methods doesn't show that they're right.", "quantities": [{"quantity": "the specific resistance at 300 K, in fΩ m²", "methods_and_checks": ["Landauer transmission at zero bias between perfect leads, by plane-wave DFT, with every method on one structure. The value is 1/G − (1/G₁ + 1/G₂)/2, where G₁ and G₂ are the ballistic conductances of the two leads alone. A join with foreign atoms is in the lowest form that was found with the conductors' faces free to rearrange, and not as a process would leave it. Leads of one conductor are aligned or twinned, so their clean join has no ordinary grain boundary and little or no resistance, whereas two conductors' has its own. Its values can differ twofold between nearly tied forms, or between repeats. This method missed its lab check. On sharp joins of 27 pairs of elemental metals, the main method differed from the resistances measured in cold, mostly sputtered multilayers by a factor of 1.8 on average, with 16 too high, and several off by over threefold. A magnet counted by a quarter of the sum of its two spins' resistances. Without the 4 pairs that mix most in those samples the mean factor was 1.6. Where two pairs' measurements differ by over 75%, it ordered them rightly 83% of the time. Through a layer of h-BN it was many orders of magnitude under the one measurement, whose transferred sheet may not have been in clean contact. We found no usable measurement for a conducting liner, a residue or a compound's join."], "members": [{"member": "B", "note": "It has 8.2 per nm². From the bottom up, the repeat's layers of atoms around the B are 6 Cu / 3 Al / 6 Al / 5 Cu + 3 Al + 1 B (over 0.9 Å) / 2 Al + 2 B / 5 Al + 2 B / 3 Al / 6 Cu / 3 Al / 6 Al, with 0.7, 1.3, 1.8, 1.2, 1.2, 1.3, 0.7, 0.8 and 1.3 Å between their mean heights. Those foreign atoms have 4 bonds to each other. The plane there that the fewest bonds between the leads' atoms cross has 72% as many as in the lower crystal, counting a bond as fading from 2.63 to 2.94 Å. In r²SCAN, PBEsol and LAK: a crystal's potential in the slab strays from its bulk's by over 0.15 eV somewhere, so the slab may be too short. Other forms, in r²SCAN: 0.651 (0.04 J/m² higher) and 0.705 (0.11 J/m² higher).", "r²SCAN": 0.705, "PBEsol": 0.662, "LAK": 0.724}, {"member": "C", "note": "It has 8.2 per nm². From the bottom up, the repeat's layers of atoms around the C are 3 Al / 6 Cu + 3 Al (over 1.1 Å) / 5 Al + 2 C + 1 Cu (over 1.2 Å) / 5 Al + 3 C (over 0.8 Å) / 1 Cu / 3 Al / 6 Cu + 3 Al (over 1.2 Å), with 1.1, 2.1, 1.6, 1.1, 0.6 and 1.1 Å between their mean heights. The plane there that the fewest bonds between the leads' atoms cross has 53% as many as in the lower crystal, counting a bond as fading from 2.63 to 2.94 Å. Other forms, in r²SCAN: 2.91 (0.01 J/m² higher) and 2.52 (0.03 J/m² higher).", "r²SCAN": 2.87, "PBEsol": 2.56, "LAK": 2.96}, {"member": "Cl", "note": "It has 8.2 per nm². From the bottom up, the repeat's layers of atoms around the Cl are 6 Cu + 3 Al (over 0.7 Å) / 3 Al / 1 Al / 3 Cl / 2 Cl / 5 Al / 3 Al / 6 Cu, with 0.9, 1.3, 1.0, 2.2, 1.8, 1.3 and 0.7 Å between their mean heights. One plane there is crossed by no bond of under 2.94 Å between the leads' atoms. In r²SCAN, PBEsol and LAK: under 1% of the channels pass, so this is tunnelling, for which the method gives only trends and orders of magnitude. Other forms, in r²SCAN: 128 (0.01 J/m² higher) and 124 (0.03 J/m² higher).", "r²SCAN": 267.0, "PBEsol": 205.0, "LAK": 275.0}, {"member": "F", "note": "It has 8.2 per nm². From the bottom up, the repeat's layers of atoms around the F are 3 Al / 6 Cu + 3 Al / 6 Al + 5 F / 6 Cu + 3 Al / 3 Al, with 1.0, 2.2, 2.2 and 1.0 Å between their mean heights. The plane there that the fewest bonds between the leads' atoms cross has 84% as many as in the lower crystal, counting a bond as fading from 2.63 to 2.94 Å. Other forms, in r²SCAN: 1.1 (0.02 J/m² higher) and 1.75 (0.11 J/m² higher).", "r²SCAN": 1.23, "PBEsol": 1.13, "LAK": 1.29}, {"member": "H", "note": "It has 8.2 per nm². From the bottom up, the repeat's layers of atoms around the H are 3 Al / 6 Cu + 3 Al (over 0.8 Å) / 6 Al + 5 H / 6 Cu + 3 Al (over 0.8 Å) / 3 Al, with 1.0, 2.0, 2.0 and 1.0 Å between their mean heights. The plane there that the fewest bonds between the leads' atoms cross has 87% as many as in the lower crystal, counting a bond as fading from 2.63 to 2.94 Å. Other forms, in r²SCAN: 0.676 (0.00 J/m² higher).", "r²SCAN": 0.69, "PBEsol": 0.611, "LAK": 0.721}, {"member": "N", "note": "It has 8.2 per nm². From the bottom up, the repeat's layers of atoms around the N are 6 Al + 6 Cu (over 1.9 Å) / 5 Al + 4 N / 3 Al + 1 N / 1 Cu / 6 Cu + 3 Al (over 1.1 Å) / 3 Al, with 2.3, 1.3, 0.7, 1.4 and 1.0 Å between their mean heights. The plane there that the fewest bonds between the leads' atoms cross has 29% as many as in the lower crystal, counting a bond as fading from 2.63 to 2.94 Å. Other forms, in r²SCAN: 3.4 (0.01 J/m² higher) and 3.07 (0.01 J/m² higher).", "r²SCAN": 2.66, "PBEsol": 2.45, "LAK": 2.77}, {"member": "O", "note": "It has 8.2 per nm². From the bottom up, the repeat's layers of atoms around the O are 3 Al / 6 Cu / 3 Al / 6 Al + 5 O / 3 Al / 6 Cu / 3 Al, with 0.9, 0.7, 1.5, 1.5, 0.7 and 0.9 Å between their mean heights. The plane there that the fewest bonds between the leads' atoms cross has 81% as many as in the lower crystal, counting a bond as fading from 2.63 to 2.94 Å.", "r²SCAN": 1.07, "PBEsol": 1.01, "LAK": 1.1}, {"member": "Si", "note": "It has 8.2 per nm². The given form has 12 more of the conductor's atoms than two perfect faces. That takes diffusion, so a real interface needn't reach it. From the bottom up, the repeat's layers of atoms around the Si are 6 Al / 3 Al / 6 Cu / 3 Al / 4 Al + 2 Si / 4 Cu + 2 Al + 2 Si (over 0.7 Å) / 2 Al + 1 Si / 6 Al / 3 Al / 6 Cu / 3 Al, with 1.3, 0.8, 0.8, 1.3, 1.8, 1.1, 1.3, 1.3, 0.8 and 0.7 Å between their mean heights. Those foreign atoms have 1 bond to each other. The plane there that the fewest bonds between the leads' atoms cross has 59% as many as in the lower crystal, counting a bond as fading from 2.63 to 2.94 Å. Other forms, in r²SCAN: 0.459 (0.00 J/m² higher) and 0.449 (0.02 J/m² higher).", "r²SCAN": 0.477, "PBEsol": 0.431, "LAK": 0.501}], "agreement": {"margin": 0.02, "all methods": {"on_each_member's_sign": {"agree": 8, "disagree": 0}, "on_each_pair's_order": {"agree": 27, "disagree": 0, "too_close_to_tell": 1}}, "PBEsol against r²SCAN": {"on_each_member's_sign": {"agree": 8, "disagree": 0}, "on_each_pair's_order": {"agree": 27, "disagree": 0, "too_close_to_tell": 1}, "mean_difference": -7.86, "mean_absolute_difference_as_percent_of_the_mean_size": 22.7, "mean_absolute_difference_in_changes_between_members_as_percent_of_their_mean_size": 23.1}, "LAK against r²SCAN": {"on_each_member's_sign": {"agree": 8, "disagree": 0}, "on_each_pair's_order": {"agree": 27, "disagree": 0, "too_close_to_tell": 1}, "mean_difference": 1.05, "mean_absolute_difference_as_percent_of_the_mean_size": 3.0, "mean_absolute_difference_in_changes_between_members_as_percent_of_their_mean_size": 3.0}}}, {"quantity": "the least work of separation that was found, with the foreign atoms free to take either face, in J/m²", "methods_and_checks": ["Plane-wave DFT, at 0 K, with the other methods as single points. A join with foreign atoms is in the lowest form that was found with the conductors' faces free to rearrange, and not as a process would leave it. Leads of one conductor are aligned or twinned, so their clean join has no ordinary grain boundary and little or no resistance, whereas two conductors' has its own. Its values can differ twofold between nearly tied forms, or between repeats. The work of separation is the least that was found for a cut at the join, with the foreign atoms free to take any place on either face, so a fast crack may need more. The leads' atoms only relax after each such move, though that can rebuild a face. None comes from or goes to the bulk on parting, so the faces keep any vacancies of the join. Works of adhesion missed our lab check, on 12 similar pairs, nearly all with Cu. Clean cells at 0 K differed from the measurements, most of which were made hot, by 99% of their size on average (10 too high)."], "members": [{"member": "B", "note": "It has 8.2 per nm². From the bottom up, the repeat's layers of atoms around the B are 6 Cu / 3 Al / 6 Al / 5 Cu + 3 Al + 1 B (over 0.9 Å) / 2 Al + 2 B / 5 Al + 2 B / 3 Al / 6 Cu / 3 Al / 6 Al, with 0.7, 1.3, 1.8, 1.2, 1.2, 1.3, 0.7, 0.8 and 1.3 Å between their mean heights. Those foreign atoms have 4 bonds to each other. The plane there that the fewest bonds between the leads' atoms cross has 72% as many as in the lower crystal, counting a bond as fading from 2.63 to 2.94 Å. On parting, 3 Al of the leads moved by over 1 Å (up to 1.6), and the work includes whatever that rebuilding gains.", "r²SCAN": 2.21, "PBEsol": 2.49, "RPBE": 1.78}, {"member": "C", "note": "It has 8.2 per nm². From the bottom up, the repeat's layers of atoms around the C are 3 Al / 6 Cu + 3 Al (over 1.1 Å) / 5 Al + 2 C + 1 Cu (over 1.2 Å) / 5 Al + 3 C (over 0.8 Å) / 1 Cu / 3 Al / 6 Cu + 3 Al (over 1.2 Å), with 1.1, 2.1, 1.6, 1.1, 0.6 and 1.1 Å between their mean heights. The plane there that the fewest bonds between the leads' atoms cross has 53% as many as in the lower crystal, counting a bond as fading from 2.63 to 2.94 Å. On parting, 6 Al of the leads moved by over 1 Å (up to 2.4), and the work includes whatever that rebuilding gains.", "r²SCAN": 2.11, "PBEsol": 2.29, "RPBE": 1.62}, {"member": "Cl", "note": "It has 8.2 per nm². From the bottom up, the repeat's layers of atoms around the Cl are 6 Cu + 3 Al (over 0.7 Å) / 3 Al / 1 Al / 3 Cl / 2 Cl / 5 Al / 3 Al / 6 Cu, with 0.9, 1.3, 1.0, 2.2, 1.8, 1.3 and 0.7 Å between their mean heights. One plane there is crossed by no bond of under 2.94 Å between the leads' atoms. A small or negative work, as in r²SCAN, PBEsol and RPBE, is unsure, since these methods have no long-range dispersion and only r²SCAN relaxed the gap. A negative one can mean that the rearranged halves lie lower, or that the faces repel at that gap in that method.", "r²SCAN": 0.03, "PBEsol": 0.01, "RPBE": -0.03}, {"member": "F", "note": "It has 8.2 per nm². From the bottom up, the repeat's layers of atoms around the F are 3 Al / 6 Cu + 3 Al / 6 Al + 5 F / 6 Cu + 3 Al / 3 Al, with 1.0, 2.2, 2.2 and 1.0 Å between their mean heights. The plane there that the fewest bonds between the leads' atoms cross has 84% as many as in the lower crystal, counting a bond as fading from 2.63 to 2.94 Å.", "r²SCAN": 0.7, "PBEsol": 0.76, "RPBE": 0.23}, {"member": "H", "note": "It has 8.2 per nm². From the bottom up, the repeat's layers of atoms around the H are 3 Al / 6 Cu + 3 Al (over 0.8 Å) / 6 Al + 5 H / 6 Cu + 3 Al (over 0.8 Å) / 3 Al, with 1.0, 2.0, 2.0 and 1.0 Å between their mean heights. The plane there that the fewest bonds between the leads' atoms cross has 87% as many as in the lower crystal, counting a bond as fading from 2.63 to 2.94 Å.", "r²SCAN": 1.61, "PBEsol": 1.87, "RPBE": 1.28}, {"member": "N", "note": "It has 8.2 per nm². From the bottom up, the repeat's layers of atoms around the N are 6 Al + 6 Cu (over 1.9 Å) / 5 Al + 4 N / 3 Al + 1 N / 1 Cu / 6 Cu + 3 Al (over 1.1 Å) / 3 Al, with 2.3, 1.3, 0.7, 1.4 and 1.0 Å between their mean heights. The plane there that the fewest bonds between the leads' atoms cross has 29% as many as in the lower crystal, counting a bond as fading from 2.63 to 2.94 Å. On parting, 6 Al of the leads moved by over 1 Å (up to 2.1), and the work includes whatever that rebuilding gains.", "r²SCAN": 1.74, "PBEsol": 1.87, "RPBE": 1.32}, {"member": "O", "note": "It has 8.2 per nm². From the bottom up, the repeat's layers of atoms around the O are 3 Al / 6 Cu / 3 Al / 6 Al + 5 O / 3 Al / 6 Cu / 3 Al, with 0.9, 0.7, 1.5, 1.5, 0.7 and 0.9 Å between their mean heights. The plane there that the fewest bonds between the leads' atoms cross has 81% as many as in the lower crystal, counting a bond as fading from 2.63 to 2.94 Å. On parting, 3 Al of the leads moved by over 1 Å (up to 3.4), and the work includes whatever that rebuilding gains.", "r²SCAN": 1.66, "PBEsol": 1.98, "RPBE": 1.18}, {"member": "Si", "note": "It has 8.2 per nm². The given form has 12 more of the conductor's atoms than two perfect faces. That takes diffusion, so a real interface needn't reach it. From the bottom up, the repeat's layers of atoms around the Si are 6 Al / 3 Al / 6 Cu / 3 Al / 4 Al + 2 Si / 4 Cu + 2 Al + 2 Si (over 0.7 Å) / 2 Al + 1 Si / 6 Al / 3 Al / 6 Cu / 3 Al, with 1.3, 0.8, 0.8, 1.3, 1.8, 1.1, 1.3, 1.3, 0.8 and 0.7 Å between their mean heights. Those foreign atoms have 1 bond to each other. The plane there that the fewest bonds between the leads' atoms cross has 59% as many as in the lower crystal, counting a bond as fading from 2.63 to 2.94 Å. On parting, 3 Al of the leads moved by over 1 Å (up to 2.7), and the work includes whatever that rebuilding gains.", "r²SCAN": 1.77, "PBEsol": 2.17, "RPBE": 1.49}], "agreement": {"margin": 0.05, "all methods": {"on_each_member's_sign": {"agree": 7, "disagree": 0, "too_close_to_tell": 1}, "on_each_pair's_order": {"agree": 24, "disagree": 2, "too_close_to_tell": 2}}, "PBEsol against r²SCAN": {"on_each_member's_sign": {"agree": 7, "disagree": 0, "too_close_to_tell": 1}, "on_each_pair's_order": {"agree": 24, "disagree": 1, "too_close_to_tell": 3}, "mean_difference": 0.201, "mean_absolute_difference_as_percent_of_the_mean_size": 13.9, "mean_absolute_difference_in_changes_between_members_as_percent_of_their_mean_size": 20.9}, "RPBE against r²SCAN": {"on_each_member's_sign": {"agree": 7, "disagree": 0, "too_close_to_tell": 1}, "on_each_pair's_order": {"agree": 25, "disagree": 0, "too_close_to_tell": 3}, "mean_difference": -0.37, "mean_absolute_difference_as_percent_of_the_mean_size": 25.0, "mean_absolute_difference_in_changes_between_members_as_percent_of_their_mean_size": 19.4}}}]}